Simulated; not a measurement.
{"formula": "CsFeO2", "space_group": "Pbca", "property": "relaxed structure and formation energy", "method": {"name": "r²SCAN+U (U = 2.5 eV on Fe)", "program": "dft", "known_error": "On oxides and halides with a U in our tests, it missed measured formation enthalpies by 0.03 eV per atom and volumes by 1% on average. Its competing phases and elements may have used any of our builds. Put on one zero, their energies agreed within 0.13 meV per atom in nine of ten, but about one magnetic run in fifty ended in another state."}, "notes": ["A learned potential took the relaxation's first steps, and DFT finished it. No distortion of lower symmetry was looked for, except any that an order of spins or orbitals brings, so the crystal may be unstable against one.", "The hull is built from a list of measured and predicted phases of these elements, in the same method. Most of those were relaxed by a learned potential and then loosely by DFT, which in a few left the potential's cell as it was.", "The energies of the metals with a U, and of O₂, F₂ and Cl₂, each have a shift that is fitted to measured formation enthalpies.", "A label such as Cs1 counts that element's sites, in the structure's order.", "The formation energy is relative to bcc Cs, Fe's fitted energy and O₂'s fitted energy.", "In our tests on oxides, the gap in r²SCAN with a U missed measured ones by 0.5 eV on average, and was about as often too wide as too narrow.", "r²SCAN+U can choose the wrong magnetic order, or give one to a crystal that really has none."], "values": {"formation_energy_eV_per_atom": -1.78, "energy_above_hull_meV_per_atom": 0, "band_gap_eV": 3.7, "gap_is_direct": true, "least_direct_gap_eV": 3.7, "density_g_per_cm3": 4.95, "volume_Å3_per_atom": 18.5, "magnetic_order": "antiferromagnetic", "kind_of_order_is_decided_in_this_method": true, "net_moment_μB_per_formula_unit": 0.0, "dimensions_of_bonding": 3, "is_polar": false, "nearest_neighbours_Å": {"Fe–O": 1.87, "Cs–O": 3.07}, "neighbours": {"Cs1": "8 O at 3.15 to 3.41 Å [2 more O at 3.81 Å]", "Cs2": "8 O at 3.07 to 3.60 Å and 3 Fe (1 at 3.52, 1 at 3.62 and 1 at 3.63 Å) [3 more O at 3.80 to 3.88 Å]", "Fe1 and Fe2": "4 O at 1.87 Å [FeO₄ tetrahedron]", "O1, O2 and O4": "2 Fe at 1.87 Å (152 to 160° apart) and 4 Cs at 3.07 to 3.51 Å", "O3": "2 Fe at 1.87 Å (151° apart) and 4 Cs (3 at 3.10 to 3.18 and 1 at 3.60 Å)"}, "shortest_distances_of_other_pairs_Å": {"Fe–Fe": 3.62, "Cs–Cs": 3.63}, "lowest_mixture_of_other_formulas": [{"formula": "Cs4Fe2O5", "space_group": "C2/c", "share_of_atoms": 0.688, "formation_energy_eV_per_atom": -1.657, "structure_is_from": "the Materials Project"}, {"formula": "Fe2O3", "space_group": "R-3c", "share_of_atoms": 0.312, "formation_energy_eV_per_atom": -1.703, "structure_is_from": "the Materials Project"}], "energy_above_that_mixture_meV_per_atom": -108}, "structure": {"cell": {"a": 5.916, "b": 11.891, "c": 16.835}, "sites": [["Cs", "8c", 0.1994, 0.2435, 0.1873], ["Cs", "8c", 0.2501, 0.0065, 0.5632], ["Fe", "8c", 0.216, 0.243, 0.4377], ["Fe", "8c", 0.2488, 0.0041, 0.8123], ["O", "8c", 0.0389, 0.512, 0.2302], ["O", "8c", 0.0712, 0.7269, 0.0172], ["O", "8c", 0.2026, 0.6071, 0.3892], ["O", "8c", 0.2134, 0.1448, 0.8601]], "relaxed_in": "r²SCAN+U (U = 2.5 eV on Fe)", "before_relaxation": {"source": "a calculated one from the Materials Project", "space_group": "Pbca", "cell": {"a": 6.046, "b": 12.134, "c": 17.149}, "sites": [["Cs", "8c", 0.2109, 0.2449, 0.187], ["Cs", "8c", 0.2498, 0.0047, 0.5627], ["Fe", "8c", 0.2247, 0.2445, 0.4377], ["Fe", "8c", 0.2415, 0.0026, 0.8118], ["O", "8c", 0.0364, 0.5108, 0.2274], ["O", "8c", 0.0552, 0.7205, 0.0137], ["O", "8c", 0.1886, 0.6111, 0.3865], ["O", "8c", 0.2012, 0.1416, 0.8618]]}}, "notes_on_the_results": {"notes": ["Through its 4 O, each Fe shares corners with 4 Fe (Fe–O–Fe 151 to 160°). That count leaves out Cs.", "Another structure of this formula, one from our own calculations in space group P2_12_12_1, lies 1 meV per atom below the crystal, which counts as a tie, and has nearly the same volume.", "The relaxed crystal is itself among the listed phases, one from the Materials Project, and the Materials Project or the COD lists a sample in its space group.", "Occupations of the d shells' natural orbitals, out of 1 for each spin, with U = 2.5 eV on Fe: Fe1, majority 0.99 × 5 and minority 0.23 × 2, 0.22, 0.14 × 2; Fe2, majority 0.99 × 5 and minority 0.23 × 2, 0.22, 0.15, 0.14.", "The band gap is direct, at the zone-boundary point k = (0.5, 0, 0). Here k is in the reciprocal axes of the conventional cell."]}, "run_times": {"relaxation_and_ground_state": ["The learned potential PET-OMat, first guess at the structure, which DFT may not use (64 atoms): 10 s on 4 vCPUs (Intel Xeon).", "r²SCAN+U single point, 89 runs (spin-polarised): from 17 s (64 atoms, 6 k-points, light settings) to 2.6 min (64 atoms, 40 k-points) on 16 vCPUs, summing to 53 min.", "r²SCAN+U single point (64 atoms, 6 k-points, light settings): 46 s on 4 vCPUs (Intel Xeon).", "r²SCAN+U relaxation, 2 runs (64 atoms, 8 k-points, spin-polarised, 5 steps): 78 s to 2.5 min each on 16 vCPUs (Intel Xeon).", "r²SCAN+U single point with band energies, 2 runs (64 atoms, 40 k-points, spin-polarised): 3.4 min (bands at 28 k-points) and 3.9 min (bands at 16 k-points) on 16 vCPUs (Intel Xeon).", "Together these used 17 vCPU-hours."]}}